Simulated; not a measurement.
{"step": "HF* → F* + H*", "face": "W(110)", "about": "Part of a network of reactions for the thermal atomic layer deposition of W on itself. The slab was cut from the crystal at rev-vdW-DF2's lattice (a = 3.172 Å), and is 6.7 Å thick, with its lowest 50% of atoms held. In rev-vdW-DF2's tests of this slab with Cl, CO and an adatom, a finer k-mesh than the energies' moved an energy of adsorption by up to 0.04 eV (2.1%), a wider cell (where the site was the same) by 0.010 eV (0.5%), and more held layers by 0.02 eV (0.8%), where the percentages are of those energies' mean size.", "method": "Plane-wave PAW DFT in our DFT code. rev-vdW-DF2 made the structures and vibrations, from starts that learned potentials proposed, and r²SCAN+rVV10, optB88-vdW and RPBE are single points on those structures. optB88-vdW is close kin to rev-vdW-DF2, so their agreement shows little, and RPBE has no dispersion, so it binds large fragments too weakly. A star marks what is adsorbed. Each fragment is alone in its cell on a clean face, where a film that grows is crowded and rough. Energies are electronic, with no zero-point energy unless they say so. The slab is W64, with its lowest 32 atoms held, in a cell of 1.14 nm² by 22.5 Å, with a dipole correction. Its k-mesh is 3×3 for structures and 3×3 for energies, which are extrapolated from a Gaussian smearing of 0.2 eV. Each energy had a search for lower electronic states. rev-vdW-DF2's also tested for a magnet, and the other methods have spin only where it found one. Wavenumbers are with the slab held still, so by the reduced mass the stretch of a bond to one of its atoms is too low, by up to about half where that atom is much the lighter. Reactants and products are each at their lowest found, and apart, from runs that aren't among those timed here. Free molecules and solids were relaxed in rev-vdW-DF2 too, in cells and meshes of their own, and each method has one cutoff for them and the slab. Atoms count as bonded within 1.22 times the sum of their covalent radii plus 0.1 Å, and hollows of different stacking aren't told apart.", "search": "The learned potential PET-MAD began 18 scans and 40 guesses with the bonds half made, and refined the lowest, which it also tried at 24 other places. Another learned potential climbed from 32 copies of the lowest tops. DFT tried 2 of the lowest paths, and a lower one may exist. Moves between sites and conformers are taken to be faster than the step. One calculator jumped between all these structures, which is the likely cause of any warning on its trajectory's energy.", "known_errors": ["Against 15 barriers of small molecules on Ru, Rh, Ir and NiAl, derived from measurements (three are those of functionals that match molecular beams, one of them RPBE), the mean absolute error was 0.41 eV (46% of the mean size) in rev-vdW-DF2, 0.50 (55%) in r²SCAN+rVV10, 0.35 (39%) in optB88-vdW and 0.16 (18%) in RPBE. On average rev-vdW-DF2 put the 7 from the gas 0.56 eV (77%) too low, the 5 splittings on the surface 0.29 eV (31%) too low and the 3 recombinations 0.28 eV (22%) too high. In rev-vdW-DF2, 29 differences between them of over 0.2 eV (0.87 on average) were 58% off, and 86% had the right sign. So rev-vdW-DF2 missed our pass mark (0.2 eV and 25%, with differences under 50% off and 85% right in sign). RPBE met it. Trends between faces are barely tested. No measured case had a halogen, a precursor or a large ligand, or was on Mo or a silicide.", "A random 162 steps were searched again on PET-MAD alone, about three times as hard and from another seed. In rev-vdW-DF2 its top was over 0.1 eV lower (about 14% of a typical barrier) in 24, and that much higher in 11. Only 10 of the lower ones were converged saddles that lead to the products, and those were at most 0.5 eV lower.", "As a test of the program alone, VASP made r²SCAN+rVV10 single points on the same structures for 1099 steps of smaller fragments without spin. Its barriers differed from our DFT code's by a mean 0.004 eV (0.6% of their mean size), and by at most 0.03."], "outcome": "The top is a saddle that was converged on DFT's forces, with a negative curvature along its mode. DFT relaxations from its two sides gave the structures before and after it. Those could stop at 0.05 eV/Å, so either may be a shelf and no true minimum.", "top_above_the_reactants_eV": {"rev-vdW-DF2": 0.08, "r²SCAN+rVV10": 0.08, "optB88-vdW": 0.1, "RPBE": 0.14, "range": "0.06 eV, of values near zero (0.02 eV without RPBE)"}, "top_above_the_free_molecule_eV": {"rev-vdW-DF2": -0.23, "r²SCAN+rVV10": -0.33, "optB88-vdW": -0.21, "RPBE": 0.1, "range": "0.43 eV, 198% of their mean size (0.12 eV without RPBE)", "signs": "differ, but only by RPBE's"}, "reaction_energy_eV": {"rev-vdW-DF2": -1.61, "r²SCAN+rVV10": -1.81, "optB88-vdW": -1.64, "RPBE": -1.44, "range": "0.37 eV, 23% of their mean size (0.20 eV without RPBE)", "signs": "agree"}, "rates": {"about": "By transition-state theory, at kT/h over the highest in free energy of the top and the two sides, with no tunnelling, diffusion or count of equivalent paths. Where two fragments meet, a constant is per site, and is to be multiplied by both coverages. The adsorbate's atoms vibrate harmonically on a rigid slab, with imaginary modes and those under 50 cm⁻¹ raised to that, which understates the entropy of what is loosely bound.", "°C": [200, 300, 400], "forward": {"rev-vdW-DF2_zero_point_change_to_the_top_eV": -0.11, "rev-vdW-DF2_prefactor_over_the_top_at_300_°C_per_s": "9.0e+11", "log10_rate_constant_per_s": {"rev-vdW-DF2": [12.3, 12.2, 12.2], "r²SCAN+rVV10": [12.3, 12.3, 12.2], "optB88-vdW": [12.1, 12.1, 12.1], "RPBE": [11.7, 11.7, 11.8], "range": [0.6, 0.6, 0.4], "range_without_RPBE": [0.2, 0.2, 0.1]}}, "backward": {"rev-vdW-DF2_zero_point_change_to_the_top_eV": -0.07, "rev-vdW-DF2_prefactor_over_the_top_at_300_°C_per_s": "1.6e+13", "log10_rate_constant_per_s": {"rev-vdW-DF2": [-4.2, -1.1, 1.1], "r²SCAN+rVV10": [-6.3, -2.8, -0.4], "optB88-vdW": [-4.6, -1.5, 0.8], "RPBE": [-3.0, -0.1, 2.0], "range": [3.3, 2.7, 2.4], "range_without_RPBE": [2.1, 1.7, 1.5]}}, "from_the_gas": {"about": "Of an ideal gas that is trapped at every collision, and then either leaves or takes this step, on 15 sites a nm².", "collisions_per_site_and_s_at_10_Pa": [18000.0, 16000.0, 15000.0], "log10_chance_per_collision": {"rev-vdW-DF2": [0.0, -0.1, -0.2], "r²SCAN+rVV10": [0.0, 0.0, 0.0], "optB88-vdW": [0.0, -0.1, -0.2], "RPBE": [-2.2, -2.2, -2.1], "range": [2.2, 2.2, 2.1], "range_without_RPBE": [0.0, 0.1, 0.2]}}}, "in_rev-vdW-DF2": {"apart": {"HF*": "F to 1 W", "F*": "F to 2 W", "H*": "H to 3 W"}, "along_the_path": {"before": {"eV_against_the_top_on_the_structures_mesh": -0.09, "parting_F1–H2_Å": 0.97, "bonded": "F to 1 W"}, "top": {"eV_against_the_top_on_the_structures_mesh": 0.0, "parting_F1–H2_Å": 1.15, "bonded": "F to 1 W"}, "after": {"eV_against_the_top_on_the_structures_mesh": -1.58, "parting_F1–H2_Å": 2.81, "bonded": "F to 1 W; H to 2 W"}}, "at_the_top": {"bonds_to_the_slab_Å": {"F1–W(s)": [2.23]}, "own_bonds_Å": {"F1–H2": 1.15}, "bader_charge_e": -0.41, "bader_charges_e": {"F1": -0.69, "H2": 0.28}, "work_function_eV": {"clean": 5.02, "with_it": 5.16}, "d_band_centre_of_the_bonded_atoms_when_clean_eV": 0.0, "largest_move_of_a_slab_atom_Å": 0.07, "wavenumbers_cm-1": "862i 102 147 376 514 1180", "structure_Å": "F1 0.00 0.00 2.23; H2 0.23 0.95 1.64; W(s) -0.17 -0.50 0.07"}}, "notes": ["No barrier was sought between the gas and its adsorbed state."], "run_times": ["a search for a fragment's poses with the learned potential PET-MAD (66 atoms): 108 s on 16 vCPUs (Intel Xeon).", "a search for a step's saddles with the learned potential PET-MAD (66 atoms): 447 s on 16 vCPUs (AMD EPYC).", "rev-vdW-DF2 search for a saddle and its ends in our DFT code, with the learned potential PET-MAD choosing the steps (66 atoms): 1,133 s on 16 vCPUs (AMD EPYC).", "rev-vdW-DF2 relaxation of a slab in our DFT code (64 atoms): 78 s on 16 vCPUs (Intel Xeon).", "rev-vdW-DF2 single point on a slab in our DFT code, with a search for lower electronic states, 3 runs (64 to 66 atoms): 35 to 507 s each on 16 vCPUs (AMD EPYC, Intel Xeon).", "r²SCAN+rVV10 single point on a slab in our DFT code, with a search for lower electronic states, 2 runs (64 to 66 atoms): 128 to 196 s each on 16 vCPUs (AMD EPYC, Intel Xeon).", "optB88-vdW single point on a slab in our DFT code, with a search for lower electronic states, 2 runs (64 to 66 atoms): 38 to 75 s each on 16 vCPUs (AMD EPYC).", "RPBE single point on a slab in our DFT code, with a search for lower electronic states, 2 runs (64 to 66 atoms): 35 to 36 s each on 16 vCPUs (AMD EPYC).", "searches for saddles and their ends with a learned potential, and not DFT (66 atoms): 13 s on one shared H100.", "rev-vdW-DF2 force constants of an adsorbate by finite differences in our DFT code (66 atoms): 385 s on 16 vCPUs (AMD EPYC)."]}